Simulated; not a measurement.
{"material": "amorphous C₅₆H₄₄ at 2.308 g/cm³", "nominal_atomic_percent": {"C": 56.0, "H": 44.0}, "how_its_cells_were_made": "Learned potentials (NEPs) cooled 6 melts of about 146 atoms (starting temperature 4000 K) at 8.8 K/ps, at the stated density. Of several coolings of each, the amorphous one of lowest energy was annealed by the learned potential PET-MAD. The amorphous ones were 6 from NEP89. VASP, in r²SCAN+rVV10 without spin, then relaxed each glass's atoms at 0 K. Springs hindered gas molecules from forming while it was hot. The density is an input. So fast a quench leaves far more dangling bonds than a real film has, and the composition may really crystallise or unmix.", "cell": "Number 6 of 6. One cell's values scatter about the glass's.", "atoms_in_the_cell": {"C": 82, "H": 64}, "structure": {"method": "A learned potential's quench, last relaxed in r²SCAN+rVV10 by our DFT code.", "cubic_cell_side_angstrom": 9.106, "positions_angstrom": {"C": [[7.87, 4.24, 4.55], [7.77, 4.59, 8.13], [7.46, 2.8, 4.31], [4.46, 8.87, 1.81], [8.09, 0.62, 3.45], [0.66, 8.22, 4.74], [1.58, 1.47, 3.17], [6.46, 7.47, 5.42], [7.66, 6.65, 3.29], [0.77, 3.73, 3.3], [6.74, 0.18, 3.75], [3.58, 0.19, 8.65], [0.05, 8.68, 3.33], [6.7, 5.13, 4.85], [3.82, 5.49, 7.79], [1.27, 5.0, 0.22], [5.2, 1.07, 2.02], [2.66, 4.06, 4.52], [6.36, 1.22, 1.09], [2.09, 4.3, 3.17], [6.1, 2.6, 3.77], [3.04, 2.76, 4.74], [8.58, 2.32, 7.09], [5.25, 3.59, 3.6], [8.53, 6.19, 5.75], [1.79, 6.67, 7.35], [9.06, 4.97, 0.94], [0.7, 6.72, 5.08], [8.24, 6.23, 0.57], [5.6, 6.34, 0.33], [6.8, 5.86, 1.09], [3.06, 6.6, 8.05], [3.05, 6.61, 3.01], [3.36, 7.15, 0.3], [3.76, 4.7, 6.66], [4.56, 3.43, 6.54], [9.0, 4.74, 3.73], [5.68, 1.2, 3.45], [6.33, 0.77, 6.19], [5.36, 0.08, 7.08], [3.46, 7.56, 4.1], [1.89, 5.74, 3.18], [8.48, 5.97, 8.18], [0.76, 5.88, 3.89], [4.28, 8.38, 0.4], [1.15, 0.23, 2.49], [5.18, 2.91, 7.8], [1.71, 1.2, 7.01], [8.37, 1.92, 3.54], [5.41, 4.96, 4.15], [3.17, 1.19, 6.51], [1.82, 3.63, 8.98], [7.98, 3.74, 6.92], [2.79, 2.89, 0.73], [5.85, 8.08, 7.64], [4.06, 0.55, 7.48], [8.09, 6.85, 7.05], [2.03, 6.36, 5.86], [8.6, 4.57, 5.83], [8.06, 3.99, 0.39], [6.91, 4.33, 1.27], [0.16, 8.5, 0.39], [0.59, 0.61, 1.14], [4.14, 5.78, 2.32], [3.21, 7.24, 5.52], [8.72, 7.43, 1.25], [0.68, 1.97, 6.23], [0.53, 2.41, 3.25], [2.7, 1.67, 3.85], [0.85, 5.66, 8.02], [4.25, 6.12, 0.92], [5.59, 7.77, 9.02], [6.86, 8.88, 5.19], [2.58, 4.9, 5.74], [5.4, 5.84, 3.01], [4.69, 5.28, 8.92], [6.62, 7.13, 6.86], [3.62, 2.46, 5.95], [6.59, 6.24, 2.49], [7.54, 1.18, 7.15], [7.36, 6.47, 4.75], [8.57, 7.52, 2.59]], "H": [[2.67, 3.82, 2.43], [6.46, 4.99, 5.89], [8.47, 8.76, 8.79], [5.0, 4.31, 0.07], [3.63, 3.51, 1.02], [1.66, 8.62, 4.75], [2.34, 2.45, 1.6], [4.08, 6.76, 5.95], [8.95, 2.25, 8.1], [2.74, 7.28, 2.24], [0.96, 8.11, 8.89], [6.08, 6.2, 7.07], [0.86, 4.83, 7.34], [8.34, 2.95, 0.42], [1.9, 4.29, 6.34], [4.51, 1.88, 1.82], [7.09, 0.44, 1.24], [3.49, 9.01, 2.25], [0.38, 1.42, 5.36], [4.97, 8.08, 2.34], [1.97, 5.57, 0.8], [3.12, 8.14, 6.1], [8.61, 7.8, 7.14], [2.55, 0.3, 8.9], [7.48, 2.35, 5.29], [7.13, 1.26, 8.14], [0.52, 4.31, 5.72], [4.59, 5.16, 4.85], [5.44, 7.3, 5.12], [5.58, 1.96, 7.58], [3.16, 0.55, 5.63], [6.98, 3.51, 6.58], [2.42, 7.37, 0.78], [5.86, 1.62, 5.71], [0.04, 4.88, 1.99], [0.96, 2.99, 8.86], [5.98, 1.17, 0.08], [6.0, 3.48, 8.15], [1.73, 1.62, 8.0], [5.37, 3.54, 5.83], [1.39, 0.17, 7.13], [6.86, 2.16, 1.25], [6.72, 4.87, 8.1], [3.19, 2.05, 0.18], [7.91, 8.86, 5.39], [3.41, 0.87, 3.84], [2.97, 8.48, 3.87], [1.33, 1.16, 0.58], [2.27, 3.68, 8.0], [6.51, 8.41, 3.16], [1.37, 7.67, 7.34], [5.99, 3.79, 1.12], [4.51, 7.79, 3.97], [3.84, 4.76, 2.37], [4.36, 3.36, 3.05], [1.15, 2.85, 5.83], [6.43, 8.19, 0.46], [8.14, 0.28, 7.19], [7.2, 4.1, 2.28], [1.94, 8.61, 2.35], [8.87, 1.29, 1.28], [4.47, 2.76, 8.59], [0.22, 8.75, 5.57], [4.88, 0.96, 4.14]]}}, "density": {"method": "It's an input.", "g_per_cm3": 2.31}, "pressure": {"method": "The static pressure at that density, in r²SCAN+rVV10 by our DFT code.", "known_error": "It was within 1.5 GPa of VASP's in 19 films. It depends on the quench, and isn't a prediction of a deposited film's stress.", "caution": "Some of these results are doubtful; see the notes after them.", "gpa": 26.4, "notes_on_the_results": {"caution": ["At this density the quenched network is strongly compressed, so the values below aren't those of a film that is free of stress."]}}, "thermal_conductivity": {"method": "Calculated by the harmonic theory of Allen and Feldman, in r²SCAN+rVV10 without spin, by our plane-wave PAW DFT code. That relaxed the cell's atoms again at its volume, to 0.003 eV/Å, and found its force constants by perturbation theory, at 500 eV and the k-point (¼, ¼, ¼). They were interpolated to 4×4×4 wavevectors, with the long-ranged forces of the Born charges. A mode's diffusivity sums its couplings to the others by the heat flux, and we gave that sum's delta function a Gaussian's standard deviation of 2.7 meV, which is four spacings of the lower half of the modes. The modes have Bose–Einstein statistics, and the structure is frozen at every temperature. Anharmonicity, the long free paths of sound waves, any electrons' heat and a film's interfaces are left out.", "known_error": "It failed its check, and can read far too low. For 17 films of silicon nitride, silicon and carbon at room temperature, it gave a median 0.7 of the measured value, and 0.4 to 1.0 for eight in ten. It told them apart no better than one constant does. Hydrogenated silicon came out at a third of the measured value, and a bulk diamond-like carbon at under a tenth. Three carbon films read 0.8 to 1.5 at room temperature, and 0.4 to 0.9 at 100 K.", "cautions": ["Some of these results are doubtful; see the notes after them."], "at_300_k_w_per_m_k": 1.31, "along_x_y_and_z_at_300_k_w_per_m_k": [1.29, 1.41, 1.24], "by_temperature_w_per_m_k": {"100 K": 0.382, "150 K": 0.663, "200 K": 0.914, "250 K": 1.13, "300 K": 1.31, "400 K": 1.6, "500 K": 1.81, "600 K": 1.95}, "notes_on_the_results": {"cautions": ["In this cell, halving or doubling the Gaussian changes the value at 100 K by 24%."]}}, "dielectric_response": {"method": "Perturbation theory in r²SCAN+rVV10 by our DFT code, on a shifted 2×2×2 mesh, with the ions' part from the harmonic modes at Γ. One soft mode can dominate that part in a cell.", "known_error": "These weren't checked against measurements, and defect levels in a quenched cell's gap can inflate them. In 16 cells the electronic constant was a median 7% above that of a method in VASP, and the static one 11%.", "electronic_dielectric_constant": 6.99, "static_dielectric_constant": 7.53, "mean_born_charges_e": {"C": -0.02, "H": 0.03}}, "run_times": ["r²SCAN+rVV10 relaxation, perturbation theory with a field and Allen–Feldman sums in our DFT code (146 atoms): 644 s on 16 vCPUs (AMD EPYC)."]}